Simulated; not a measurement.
{"formula": "NaLaGa4S8", "space_group": "Fddd", "property": "spin–orbit splittings at the band edges", "method": {"name": "r²SCAN with spin–orbit coupling", "program": "dft", "known_error": "In our tests on 11 semiconductors with no atom heavier than tellurium, r²SCAN's split-off energies were typically 5% under the measured ones (in Carrier and Wei, arXiv:cond-mat/0403409), while its gaps are usually too narrow, and its spin splittings have had only one test against measurement (Sakano et al., arXiv:1205.3005)."}, "notes": ["The bands, and so the gap, were made self-consistent with spin–orbit coupling, with no atom moved.", "The crystal has an inversion, which with time reversal keeps every level twofold, so no band's spins are split.", "The remaining notes are on the crystal's structure and ground state.", "The gap in r²SCAN is typically 20 to 30% too narrow, by our tests."], "structure": {"origin_choice": 2, "cell": {"a": 12.205, "b": 20.365, "c": 20.518}, "sites": [["Na", "16g", 0.125, 0.125, 0.3719], ["La", "8a", 0.125, 0.125, 0.125], ["La", "8b", 0.125, 0.125, 0.625], ["Ga", "32h", 0.0855, 0.3047, 0.2501], ["Ga", "32h", 0.1244, 0.2612, 0.7522], ["S", "32h", 0.0034, 0.3438, 0.4974], ["S", "32h", 0.0022, 0.0016, 0.0838], ["S", "32h", 0.0042, 0.0019, 0.5834], ["S", "32h", 0.0149, 0.0802, 0.751]], "relaxed_in": "r²SCAN", "starting_structure": "a calculated one from the Materials Project"}, "values": {"r²SCAN_gap_without_the_coupling_eV": 2.57, "r²SCAN_gap_with_the_coupling_eV": 2.57, "valence_top_at": "Γ", "conduction_bottom_at": "Γ", "valence_spin_splitting_meV": 0, "valence_spin_splitting_coefficient_α_eV_Å": 0, "conduction_spin_splitting_meV": 0, "conduction_spin_splitting_coefficient_α_eV_Å": 0}, "ground_state": {"method": "r²SCAN", "program": "dft", "energy_above_hull_meV_per_atom": 0, "magnetic_order": "none"}, "notes_on_the_results": {"notes": ["Without the coupling, neither edge is a threefold level that lies clear of the other bands, so no split-off energy is given."]}, "run_times": {"this_property": ["r²SCAN+SOC single point with band energies (56 atoms, 2×2×2 k-mesh, with a search for the band edges over many further k-points): 61 s on 16 vCPUs (AMD EPYC)."]}}